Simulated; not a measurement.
{"formula": "Ca2V2O7", "space_group": "C2/m", "property": "point defect", "of": {"defect": "Cl on O's site", "site": ["O", "2c", 0, 0, 0.5]}, "method": {"name": "r²SCAN supercell at one k-point, searched from several starting structures in PBEsol, relaxed in VASP, given its energies by single points in our DFT code, corrected for its size, and set against HSE06's band edges", "program": "VASP 6.6.1 for the supercells' structures, with our DFT code for their energies, our DFT code for the band edges and the permittivity, and pydefect 0.10.1 for the correction", "known_error": "Twenty donors' levels were 0.15 eV from measured ones on average, but the seven deeper than 0.1 eV were 0.4 off and the worst 1.4; formation energies were 0.5 eV off for Schottky and Frenkel pairs, nearly all in halides, and a like calculation of neutral oxygen vacancies was 0.8 eV off. All those tests but the oxygen vacancies' had VASP's energies for the supercells, and not our DFT code's. The cells weren't relaxed again in our DFT code, which would usually change the energies only slightly. A capture's relaxation and emission peak are more sensitive to that."}, "notes": ["Only the nearest neighbours are listed, so longer bonds may be left out. In such a compound of V, HSE06's gap may be too wide as well as too narrow, and the levels' depths err with it. The edges' error also passes into the formation energies of charged states, and of those with a shallow or localised carrier.", "The remaining notes are on the crystal's structure and ground state.", "In our tests on thirteen oxides of pentavalent V, the gap in r²SCAN was from 13% narrower than the measured one to 30% wider, and more often wider."], "caution": "Some of these results are doubtful; see the notes after them.", "structure": {"cell": {"a": 7.221, "b": 9.262, "c": 4.951, "beta": 102.31}, "sites": [["Ca", "4g", 0, 0.3054, 0], ["V", "4i", 0.225, 0, 0.4105], ["O", "2c", 0, 0, 0.5], ["O", "4i", 0.3864, 0, 0.7123], ["O", "8j", 0.2408, 0.1503, 0.2227]], "relaxed_in": "r²SCAN", "starting_structure": "a calculated one from the Alexandria database"}, "values": {"host_band_gap_eV": 4.78, "stable_charges": [1, 0], "further_charges_may_be_stable": true, "transition_levels": [{"charges": "+1/0", "above_valence_band_eV": 3.46, "below_conduction_band_eV": 1.32, "kind": "electron localised at the defect"}], "formation_energy_with_fermi_level_at_valence_band_top_eV": {"+1": -1.82, "0": 1.65}, "formation_energy_with_fermi_level_in_mid_gap_eV": 0.57, "growth_for_these_energies": {"favours_the_defect": "most", "chemical_potentials_from_elements_at_0_K_eV": {"Cl": -1.29, "O": -1.95}, "in_equilibrium_with": ["solid V₉O₁₇", "solid V₆O₁₃ from the Materials Project", "solid Ca₂VO₄Cl from the Materials Project"]}, "unpaired_electrons": {"+1": 0, "0": 1}, "capture_of_a_carrier": {"charge_before": 0, "captures": "hole", "zero_phonon_line_eV": 3.46, "relaxation_energy_eV": 1.06, "mean_phonon_energy_meV": 67, "huang_rhys_factor": null, "classical_barrier_to_nonradiative_capture_eV": 1.37, "emission_peak_if_radiative_eV": 2.41, "emission_width_at_300_K_eV": 0.68}}, "ground_state": {"method": "r²SCAN", "program": "our DFT code", "energy_above_hull_meV_per_atom": 0, "magnetic_order": "none"}, "notes_on_the_results": {"notes": ["Charges from +1 to −1 were calculated, in a supercell of 66 atoms whose images lie 9.9 Å apart. There, at one mean-value k-point, away from Γ, VASP relaxed ten defect structures with PBEsol, and then, with r²SCAN, the best at each charge that the defect held. A relaxation stops, often at its first step in the second functional, once it is predicted to gain under 4 meV more in the first or 8 meV in the second, and that gain is counted. One that runs out of steps may have up to 50 meV left. The size correction (after Kumagai and Oba) uses a static permittivity of 8.1 to 10.2 by axis. Of three sites it is on the one that is lowest at a charge of +1, by 0.33 and 0.60 eV in PBEsol. Its other charges were started only there, and on another site its levels may differ.", "Aligned by the mean electrostatic potential, HSE06's valence-band top lies 0.68 eV below r²SCAN's, and its conduction-band bottom 0.53 eV above r²SCAN's, whose gap is 3.57 eV with the supercell's settings. Unless it is said below, a deep level stays put while those edges move, so its depth changes by that edge's shift.", "The formation energies and levels are from single points in our DFT code with r²SCAN, at the same k-point, on the structures that VASP relaxed: the perfect cell's and the defect's at a charge of +1, and also as the trapped electron distorts it. The elements' energies are our DFT code's too, as the chemical potentials are. The structures, the spins, the orbitals that decide which states count and the relaxation that follows a capture are VASP's. So are r²SCAN's own gap and band edges above, and the energy by which the perfect crystal traps a carrier, which therefore compares only roughly with the energies here.", "At the level (+1/0) the electron is localised on a single V (one with 1 Cl and 4 O neighbours). Its energy is taken from the orbital that it fills, in the distorted cell with that orbital empty, since r²SCAN would spread it out, and moves with the conduction-band bottom from r²SCAN to HSE06. It isn't known whether the defect can turn negative, since no starting structure put a second electron into the first one's distortion.", "At a charge of +1, it has 2 V at 2.52 Å and 5 O at 2.87 to 3.02 Å, where O had 2 V at 1.77 Å and 5 O at 2.76 to 2.80 Å, and lies 0.4 Å off the site, and 2 V atoms have moved 0.7 Å away from the defect's site. At a charge of 0 the defect has the localised electron. 79% of its orbital is on one V. The V's 4 bonds to O, of 1.70 to 1.97 Å, change by between −0.02 and +0.13 Å, and its bond to Cl, of 2.52 Å, lengthens by 0.10 Å. The V moves 0.20 Å relative to those neighbours.", "At a charge of 0 the defect can capture a hole from the valence-band top, which frees 3.46 eV. The atoms then move, and give 1.06 eV to phonons, so the emission peaks at 2.41 eV. Of that relaxation, 0.37 eV is the correction for the cell's size, mostly for the ions' polarisation beyond it. The motion and its forces are only those within the cell. By the forces that set off that motion, the phonons' mean energy is 67 meV, and so the Huang–Rhys factor is 16. That makes the band 0.63 eV wide at half its height in the cold, and 0.68 eV at 300 K. The two states' parabolas cross 1.4 eV up, which is the classical barrier to capture without light. Any error in HSE06's gap passes into these energies. Stiff modes rule the phonons' mean energy, and far softer ones may rule the atoms' motion, so that Huang–Rhys factor can't be trusted. The hole is taken from its band's edge, though by this method it first traps itself in this crystal, by 0.69 eV, which would lower the zero-phonon line by as much. In our tests in GaN, this method's emission peaks were 0.15 to 0.9 eV too low.", "At a charge of −1 the extra electrons spread widely from each of the search's usual starting structures that settled in PBEsol, whose conduction band lies too low. So two distorted starting structures were relaxed again at a k-point where that band lies 0.09 eV higher. None gave a settled structure with those electrons localised in the gap. A DX centre isn't ruled out.", "By this method an electron also traps itself in the perfect crystal, by 0.57 eV, so no more than the rest of its depth binds it to the defect.", "Cl₂ and O₂ are taken as no richer than at 1000 K and 1 bar, and all else is at 0 K. With the Fermi level less than 1.82 eV above the valence-band top its energy is below zero, so it would form until it had pushed the Fermi level back. The supercell's shape and volume were held, and the strain around this Cl reaches its images, so the formation energies may be too high or too low."]}, "run_times": {"this_property": ["Our DFT code, r²SCAN single point (11 atoms, 60 k-points): 8 s on 4 vCPUs (AMD EPYC).", "Our DFT code, HSE06 single point with band energies (11 atoms, 36 k-points, bands at 4 k-points): 43 s on 16 vCPUs (AMD EPYC).", "Our DFT code, r²SCAN single point with band energies (11 atoms, 135 k-points, bands at 4 k-points): 10 s on 4 vCPUs (AMD EPYC).", "Our DFT code, r²SCAN DFPT Γ-point phonons, permittivity and Born charges with their ground state (11 atoms, 60 k-points, further k-points of its own for the field's response): 19 s on 16 vCPUs (AMD EPYC).", "pydefect, finite-size charge corrections, 14 runs: 2 to 5 s each on 4 vCPUs (Intel Xeon), summing to 37 s.", "Our DFT code, r²SCAN single point, 3 runs (66 atoms, 1 k-point): from 16 s to 32 s (charged cell) on 4 vCPUs (Intel Xeon), summing to 75 s.", "Our DFT code, r²SCAN single point with band energies (11 atoms, 135 k-points, bands at 16 k-points): 15 s on 4 vCPUs (Intel Xeon).", "Its runs, timed or not, include those on the perfect crystal, and any on an element, but not those behind its hull of competing phases."]}}